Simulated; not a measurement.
{"title": "Selective deposition: a molecule's loss from a full layer of benzotriazole on amorphous HfO₂ with 6.7 OH per nm², by H₂O [water]", "notation": "A star marks what is bound to the surface. Where an atom or a bond is called the face's, it may be the layer's.", "scope": "Only a few sorts of loss were searched, and “the by-product” is whatever leaves the layer. What leaves may be another tautomer than the inhibitor's.", "series": [{"series": "Selective deposition: a molecule's loss from a layer of benzotriazole on each surface, by H₂O [water]", "what_changes": "the surface"}, {"series": "Selective deposition: a molecule's loss from a layer of each inhibitor on amorphous HfO₂ with 6.7 OH per nm², by H₂O [water]", "what_changes": "the inhibitor"}, {"series": "Selective deposition: a molecule's loss from a layer of benzotriazole on amorphous HfO₂ with 6.7 OH per nm², by each co-reactant", "what_changes": "the co-reactant"}], "method": {"slab": "The slab was cut from a glass that the learned potential PET-MAD-S 1.6 quenched from the melt, and that r²SCAN+rVV10 relaxed to zero stress. Its lower part is held, and carries three split water molecules. That potential placed the water, and annealed the slab, and r²SCAN+rVV10 then chose among several forms. It carries a layer of C₆H₄N₃ from benzotriazole, held by N–Hf bonds, in place of some of the face's OH (benzotriazole + OH* → C₆H₄N₃* + H₂O), with 5 in the cell, or 4.2 per nm². Learned potentials proposed that packing, and it's full by our own criterion. For each sort of loss up to three molecules were tried, from the half that the potential finds better held (or the nearest pairs, for a disulfide), and the easiest is given. A weaker one may go sooner, and the last ones later. For this record DFT relaxed all but the 49 held atoms of the slab's 160 (Hf₂₈C₃₀H₂₉N₁₅O₅₈), in a periodic cell of 11.05 by 10.82 Å at 92° (1.19 nm²) that is 32.5 Å high.", "dft": "Plane-wave PAW DFT, with a cutoff of 540 eV (around which the plane waves fade out), the Γ point alone, Gaussian smearing of 0.01 eV and a dipole correction. Each gas is one molecule in a box, at the same cutoff. Structures were converged on r²SCAN+rVV10's own forces, to 0.03 eV/Å unless a doubt says otherwise, by our optimiser, in which a learned potential only chooses the next point. Each energy is then a single point with a search for lower electronic states, magnetic ones included. The values in HSE06-D3(BJ), optB88-vdW, rev-vdW-DF2 and ωB97M-V are such single points on r²SCAN+rVV10's structures, and not those methods' own minima or saddles.", "search_for_poses": "The bound state is the lowest unreacted one that the searches for reactions met, so only places near the reacting sites were tried.", "search_for_reactions": "The sorts of reaction were chosen by rule, from the molecule's groups and the face's sites. Each was searched with the potential PET-MAD (PET-MAD-S 1.6, learned from r²SCAN without spin), with D3(BJ) added, from many docked starts at a few sites of each kind, by climbing from half-made bonds and by driving them. DFT followed the likeliest paths of the likeliest sorts, going by their tops and by how firmly their products are held. A product is its own path's, and a lower one may lie at another site. A saddle has a negative curvature in DFT, and was followed down on both sides. No barrier was searched for between the gas, the bound state and a path's own start. A lower path, or another reaction altogether, may exist.", "warnings": "The optimiser's points go through the program's interface for dynamics, which can warn of a trajectory's energy whenever the search jumps to an unrelated structure. A real change of electronic state at a given structure shows against its single point, and is then listed as a doubt.", "states": "All of these are r²SCAN+rVV10's, unless a key names another method. An atom's number is its place in the cell, and a bonded neighbour is any atom within about 1.3 times the sum of the covalent radii, which at a saddle can be a mere contact. Energies count from the surface before the step, with any arriving gas far away. An imaginary wavenumber is from DFT's curvature along a direction that the optimiser's model gave, so its size is a lower limit. A slab's gap and edges are those of the whole thin slab at its k-points, surface states and underside included, so they aren't the material's own. Where a molecule has no bound empty level, its LUMO is a state of its box. The dipole is the whole cell's, and is positive where its positive end is on top. Lists of vibrations hold the other atoms still, and so can give a smaller imaginary one. Positions are those of the molecule and the atoms that hold it, with the vacuum along +z."}, "known_errors": ["This method's transition states missed our check against measurements: r²SCAN+rVV10 put 18 of 19, mostly of small molecules on silicon and metals, lower against the gas than experiments do, and was off by 0.38 eV on average (76% of their mean size, or 3.7 decades in a rate at 250 °C), and rev-vdW-DF2 by 0.30 eV (59%). A second check judged r²SCAN+rVV10's mean errors by pass marks that we fixed beforehand. Its measurements are mostly of small molecules, and its desorptions mostly of weakly bound ones, near 200 K. The 55 free-energy barriers to desorption from metals were 22% off, mostly too high, which passes, but is no better than guessing one value for all (rev-vdW-DF2 was 30% off, mostly too low, and misses). Without Au and Ag r²SCAN+rVV10's error is 32%, which would miss. The 31 on bare oxides and graphite were 18% off, which passes (rev-vdW-DF2 was 29% off, and misses). The 20 prefactors of desorption were 1.5 decades off, mostly too high, which only just passes, but is no better than guessing one value for all. The 16 free-energy barriers to a first reaction on metals were 26% off, mostly too low, which misses (rev-vdW-DF2 was 26% off, mostly too low, and misses). The 14 free-energy barriers to a layer's decomposition on metals were 51% off, mostly too high, which misses, and is no better than guessing one value for all (rev-vdW-DF2 was 50% off, and misses). The worst was four times too high, in a perfect layer that left its fragments no free site, and 3 more layers gave no value. The 10 chances that a precursor reacts at a collision were 4.2 decades off, too high in 8, which misses, and is no better than guessing one value for all (rev-vdW-DF2 was 4.0 decades off, too high in 8, and misses). About half of those references are our estimates from the dose that saturates a face, whereas the calculation is for its best site. The 12 chances that H₂ or CH₄ reacts at a collision with a metal were 1.6 decades off, too high in 12, which passes (rev-vdW-DF2 was 1.0 decades off, too high in 10, and passes). The 43 full layers' densities were 27% off, which misses. On metals the outcome was right for 42 of 43 molecules that react on heating, and 18 of 27 that leave whole, which misses. Another 5 of its slowest cases hadn't ended. No rate was checked for a precursor of Mo, Ru or Hf, on a native oxide, or for any precursor on a layer.", "Outside the rates, energies are electronic ones, extrapolated to no smearing, with no zero-point, thermal or entropy terms and no spin–orbit coupling. They hold for this slab and coverage, and the slab's size wasn't varied for this case.", "The layer is one small, perfect patch, and its neighbours' rearranging adds noise to every energy. A molecule beside a gap, a step or an earlier loss may go much sooner. One that has made further bonds to the face or to its neighbours, which this layer leaves out, may go much later.", "These are calculated steps on ideal slabs, and no forecast of whether or where a film grows, even where the methods agree. A rule that we built on such steps called 22 of 50 published cases of selective deposition rightly (44%), where always saying “no selectivity” gets 25."], "doubts": ["This is one patch of 1.2 nm² of one glass, whose sites differ from each other and from other patches'.", "Some of these results are doubtful; see the notes after them."], "binding": {"value": {"quantity": "adsorption energy, which is negative where it binds. With its sign turned it's the barrier to desorption, if none lies in the way of adsorption", "eV": {"r²SCAN+rVV10": -1.08, "HSE06-D3(BJ)": -0.96, "optB88-vdW": -0.99, "rev-vdW-DF2": -0.91, "ωB97M-V": -1.07}, "agreement": "The slab's 5 methods with dispersion agree on the sign, and span 0.17 eV, or 16% of r²SCAN+rVV10's value."}, "held_by": "1 bond between its O and the face's Hf and 1 hydrogen bond between its H and the face's O", "shortest_distances_Å": {"its O to the face's Hf": 2.27, "its H to the face's O": 1.59}, "its_most_stretched_bond": "O–H, by 5%", "states": {"the surface alone": {"bonded_neighbours_Å": {"Hf70": "O56 1.98, O78 2.02, O61 2.03, O94 2.07, O67 2.14", "O79": "Hf55 1.88, Hf81 2.03"}, "bader_charges_e": {"Hf70": 2.68, "O79": -1.25}, "gap_eV": {"r²SCAN+rVV10": 2.88, "HSE06-D3(BJ)": 3.58}, "band_edges_from_the_vacuum_eV": {"r²SCAN+rVV10": {"highest_filled": -5.12, "lowest_empty": -2.24}, "HSE06-D3(BJ)": {"highest_filled": -5.44, "lowest_empty": -1.86}}, "dipole_e_Å": 0.68}, "the free molecule": {"bonded_neighbours_Å": {"O161": "H162 0.96, H163 0.96", "H162": "O161 0.96"}, "bader_charges_e": {"O161": -1.13, "H162": 0.57}, "homo_lumo_gap_eV": {"r²SCAN+rVV10": 7.22, "HSE06-D3(BJ)": 7.97}}, "the bound molecule": {"bonded_neighbours_Å": {"Hf70": "O56 1.99, O78 2.03, O61 2.08, O94 2.11, O67 2.19, O161 2.27", "O79": "Hf55 1.92, Hf81 2.10", "O161": "H163 0.96, H162 1.01, Hf70 2.27", "H162": "O161 1.01"}, "bader_charges_e": {"Hf70": 2.7, "O79": -1.29, "O161": -1.24, "H162": 0.65, "sum over the atoms from the gas": 0.01}, "gap_eV": {"r²SCAN+rVV10": 2.94, "HSE06-D3(BJ)": 3.64}, "dipole_e_Å": 0.71}}, "vibrations": {"method": "r²SCAN+rVV10, harmonic, with imaginary wavenumbers written as negative", "moving_atoms": "H2O2", "zero_point_energy_less_the_reactants_eV": 0.1, "wavenumbers_per_cm": [3781, 2926, 1629, 943, 686, 604, 426, 353, 333, 276, 224, 155]}, "positions_Å": "Hf55 4.44 5.04 17.50; O56 6.81 6.86 13.40; O61 8.26 4.81 14.71; O67 7.97 8.74 14.86; Hf70 7.46 6.65 15.27; O78 9.45 6.84 15.65; O79 3.76 6.16 16.09; Hf81 1.91 7.03 15.62; O94 6.52 5.85 16.98; O161 5.60 7.91 15.61; H162 4.79 7.32 15.74; H163 5.60 8.53 16.35"}, "reactions": [{"sort": "the group's replacement by the co-reactant", "equation": "C₆H₄N₃* + H₂O → benzotriazole + OH*", "reacting_bonds": {"where_the_path's_search_began": "at a Hf atom bonded to three N and four O, for the second molecule that was tried", "bonds_to_form": ["H162–N100", "O161–Hf55"], "bonds_to_break": ["O161–H162"], "bonds_free_to_break_or_stay": ["N101–Hf55", "N102–Hf55"]}, "outcome": "One saddle was found on the path.", "values": [{"quantity": "barrier, from the bound molecule to the highest saddle", "eV": {"r²SCAN+rVV10": 0.29, "HSE06-D3(BJ)": 0.26, "optB88-vdW": 0.26, "rev-vdW-DF2": 0.2, "ωB97M-V": 0.44}, "agreement": "The slab's 5 methods with dispersion span 0.24 eV, or 83% of r²SCAN+rVV10's value."}, {"quantity": "energy of the highest saddle, from the reactants apart", "eV": {"r²SCAN+rVV10": -0.79, "HSE06-D3(BJ)": -0.7, "optB88-vdW": -0.73, "rev-vdW-DF2": -0.72, "ωB97M-V": -0.63}, "agreement": "The slab's 5 methods with dispersion agree on the sign, and span 0.16 eV, or 20% of r²SCAN+rVV10's value."}, {"quantity": "reaction energy with all the products on the surface, from the reactants apart", "eV": {"r²SCAN+rVV10": -0.83, "HSE06-D3(BJ)": -0.75, "optB88-vdW": -0.79, "rev-vdW-DF2": -0.75, "ωB97M-V": -0.74}, "agreement": "The slab's 5 methods with dispersion agree on the sign, and span 0.09 eV, or 11% of r²SCAN+rVV10's value."}, {"quantity": "reaction energy with the by-product in the gas, from the reactants apart", "eV": {"r²SCAN+rVV10": 0.21, "HSE06-D3(BJ)": 0.28, "optB88-vdW": 0.34, "rev-vdW-DF2": 0.16, "ωB97M-V": 0.3}, "agreement": "The slab's 5 methods with dispersion agree on the sign, and span 0.18 eV, or 86% of r²SCAN+rVV10's value."}, {"quantity": "desorption energy of the by-product, which includes the surface's relaxation afterwards, with no barrier searched for", "eV": {"r²SCAN+rVV10": 1.04, "HSE06-D3(BJ)": 1.02, "optB88-vdW": 1.13, "rev-vdW-DF2": 0.91, "ωB97M-V": 1.04}, "agreement": "The slab's 5 methods with dispersion agree on the sign, and span 0.22 eV, or 21% of r²SCAN+rVV10's value."}], "states": [{"state": "the path's start", "is": "a minimum", "energy_eV": -0.95, "lengths_Å": {"H162–N100": 1.66, "O161–Hf55": 2.26, "O161–H162": 1.01, "N101–Hf55": 2.33, "N102–Hf55": 3.26}, "other_bonds_since_the_reactants": "Hf81–N154 parted"}, {"state": "the saddle", "is": "a saddle", "energy_eV": -0.79, "lengths_Å": {"H162–N100": 1.19, "O161–Hf55": 2.17, "O161–H162": 1.3, "N101–Hf55": 2.41, "N102–Hf55": 3.44}, "angles_deg": {"O161–H162–N100": 146, "H162–O161–Hf55": 104, "N101–Hf55–O161": 71, "N102–Hf55–O161": 86}, "imaginary_wavenumber_per_cm": 647, "bonded_neighbours_Å": {"Hf55": "O79 1.88, O71 2.10, O161 2.17, O94 2.26, O91 2.37, N126 2.30, N101 2.41", "N100": "H162 1.19, N101 1.34, C99 1.35", "N101": "N102 1.30, N100 1.34, Hf55 2.41", "N102": "N101 1.30, C103 1.36", "O161": "H163 0.98, Hf55 2.17", "H162": "N100 1.19"}, "bader_charges_e": {"Hf55": 2.69, "N100": -0.82, "N101": -0.26, "N102": -0.59, "O161": -1.28, "H162": 0.6}, "gap_eV": {"r²SCAN+rVV10": 2.75, "HSE06-D3(BJ)": 3.43}, "dipole_e_Å": 0.81}, {"state": "the path's end", "is": "a minimum", "energy_eV": -0.83, "lengths_Å": {"H162–N100": 1.05, "O161–Hf55": 2.1, "O161–H162": 1.66, "N101–Hf55": 2.46, "N102–Hf55": 3.49}, "bonded_neighbours_Å": {"Hf55": "O79 1.88, O161 2.10, O71 2.11, O94 2.26, O91 2.41, N126 2.30, N101 2.46", "N100": "H162 1.05, N101 1.34, C99 1.35", "N101": "N102 1.30, N100 1.34, Hf55 2.46", "N102": "N101 1.30, C103 1.36", "O161": "H163 0.97, Hf55 2.10", "H162": "N100 1.05"}, "bader_charges_e": {"Hf55": 2.68, "N100": -0.85, "N101": -0.21, "N102": -0.56, "O161": -1.29, "H162": 0.56}, "gap_eV": {"r²SCAN+rVV10": 2.44, "HSE06-D3(BJ)": 3.13}, "dipole_e_Å": 1.0}, {"state": "the surface after the step", "is": "a minimum", "lengths_Å": {"O161–Hf55": 1.98}, "bonded_neighbours_Å": {"Hf55": "O79 1.89, O161 1.98, O71 2.08, O94 2.28, O91 2.35, N126 2.28", "O161": "H163 0.96, Hf55 1.98"}, "bader_charges_e": {"Hf55": 2.68, "O161": -1.26}, "gap_eV": {"r²SCAN+rVV10": 2.95, "HSE06-D3(BJ)": 3.67}, "band_edges_from_the_vacuum_eV": {"r²SCAN+rVV10": {"highest_filled": -5.24, "lowest_empty": -2.29}, "HSE06-D3(BJ)": {"highest_filled": -5.58, "lowest_empty": -1.91}}, "dipole_e_Å": 0.67}, {"state": "the leaving gas", "is": "a molecule of C₆H₅N₃", "lengths_Å": {"H162–N100": 1.01}, "bonded_neighbours_Å": {"N100": "H162 1.01, C99 1.36, N101 1.36", "N101": "N102 1.29, N100 1.36", "N102": "N101 1.29, C103 1.38", "H162": "N100 1.01"}, "bader_charges_e": {"N100": -0.84, "N101": -0.05, "N102": -0.53, "H162": 0.45}, "homo_lumo_gap_eV": {"r²SCAN+rVV10": 4.18, "HSE06-D3(BJ)": 4.96}}], "vibrations_at_its_top": {"method": "r²SCAN+rVV10, harmonic, with imaginary wavenumbers written as negative", "moving_atoms": "C6H7N4O", "zero_point_energy_less_the_reactants_eV": 0.02, "wavenumbers_per_cm": [3492, 3322, 3190, 3184, 3172, 3160, 1884, 1648, 1604, 1524, 1471, 1427, 1388, 1319, 1296, 1271, 1251, 1177, 1160, 1145, 1079, 1014, 1006, 995, 975, 959, 955, 945, 913, 865, 812, 787, 762, 748, 704, 657, 611, 593, 581, 497, 480, 441, 438, 395, 282, 265, 251, 149, 117, 99, 75, 34, 28, -645]}, "positions_Å": {"the saddle": "Hf55 4.42 5.29 17.39; O71 5.65 3.63 17.01; O79 3.64 6.07 15.87; O91 3.12 3.34 17.05; O94 6.38 6.27 16.83; C96 6.93 4.31 23.68; C97 6.65 5.69 23.78; C98 6.07 6.39 22.75; C99 5.76 5.67 21.59; N100 5.21 6.00 20.40; N101 5.17 4.90 19.65; N102 5.64 3.85 20.27; C103 6.03 4.28 21.50; C104 6.63 3.58 22.55; H105 7.40 3.81 24.53; H106 6.91 6.21 24.69; H107 5.85 7.45 22.83; H108 6.84 2.52 22.47; N126 2.41 5.67 18.44; O161 4.71 7.19 18.40; H162 4.93 6.87 19.64; H163 4.00 7.84 18.22", "the surface after the step": "Hf55 4.42 5.14 17.39; O71 5.67 3.51 17.08; O79 3.69 6.11 15.94; O91 3.14 3.19 17.09; O94 6.33 6.24 16.83; N126 2.41 5.58 18.38; O161 5.09 5.79 19.13; H163 4.79 6.49 19.71"}}], "rates": {"about": "Rates are by transition-state theory, from each named method's energies on r²SCAN+rVV10's structures, with a value for each temperature. The spread is the range of the methods' logarithms. rev-vdW-DF2 and optB88-vdW are close kin, so their agreement shows little. Gases are ideal, with their translation, rigid rotation, symmetry number and spin. Calculated vibrations are r²SCAN+rVV10's harmonic ones, of the whole molecule and of the surface's light atoms that it engages. A small imaginary one counts as real, and any under 50 cm⁻¹ is raised to that. Every site is taken to cover 0.2 nm², to match the calculated one, to ignore its neighbours and to trap each molecule that strikes it while it's empty. Desorption follows from that by detailed balance. “At once” marks a constant over kT/h, about 10¹³ s⁻¹, where this theory fails and no spread is given. A reaction's rate is how fast an unreacted site is converted for good, if that were its only reaction. A layer's group that leaves as a molecule counts as lost only once it's in the gas. The rate includes the wait for a molecule, so it can't exceed the collisions, and methods that all reach that limit may still differ on the barrier. Tunnelling, other conformers and a weakly bound molecule's free gliding are left out, so the spread isn't the whole error. These are single steps on an ideal face, and not rates of growth.", "celsius": [150, 250, 350, 450], "gas_pressure_Pa": 10, "log10_collisions_with_a_site_per_second": [4.8, 4.7, 4.7, 4.7], "the_whole_molecule": {"vibrations": "calculated", "entropy_of_adsorption_J_per_mol_K_at_250_C_and_1_bar": -155, "desorption": {"log10_prefactor_per_second_at_250_C": 16.6, "arrhenius_activation_energy_eV_at_250_C": {"r²SCAN+rVV10": 0.99, "rev-vdW-DF2": 0.82, "optB88-vdW": 0.9, "HSE06-D3(BJ)": 0.87, "ωB97M-V": 0.98}, "log10_rate_constant_per_second": {"r²SCAN+rVV10": [4.8, 7.0, 8.6, 9.6], "rev-vdW-DF2": [6.8, 8.7, 9.9, 10.8], "optB88-vdW": [5.9, 7.9, 9.3, 10.3], "HSE06-D3(BJ)": [6.2, 8.2, 9.5, 10.5], "ωB97M-V": [4.9, 7.2, 8.7, 9.7], "spread": [2.0, 1.7, 1.3, 1.2]}}, "log10_share_of_sites_taken_if_it_did_not_react": {"r²SCAN+rVV10": [-0.3, -2.3, -3.9, -5.0], "rev-vdW-DF2": [-2.0, -3.9, -5.2, -6.2], "optB88-vdW": [-1.1, -3.2, -4.6, -5.6], "HSE06-D3(BJ)": [-1.4, -3.5, -4.8, -5.8], "ωB97M-V": [-0.4, -2.5, -4.0, -5.1], "spread": [1.7, 1.6, 1.3, 1.2]}}, "reactions": [{"equation": "C₆H₄N₃* + H₂O → benzotriazole + OH*", "vibrations": "calculated", "over_its_transition_state_from_the_bound_molecule": {"log10_prefactor_per_second_at_250_C": 12.4, "arrhenius_activation_energy_eV_at_250_C": {"r²SCAN+rVV10": 0.2, "rev-vdW-DF2": 0.11, "optB88-vdW": 0.17, "HSE06-D3(BJ)": 0.18, "ωB97M-V": 0.35}, "log10_rate_constant_per_second": {"r²SCAN+rVV10": [10.0, 10.4, 10.7, 11.0], "rev-vdW-DF2": [11.1, 11.3, 11.5, 11.6], "optB88-vdW": [10.3, 10.7, 11.0, 11.2], "HSE06-D3(BJ)": [10.3, 10.7, 10.9, 11.1], "ωB97M-V": [8.2, 9.0, 9.5, 9.9], "spread": [2.9, 2.3, 2.0, 1.7]}}, "log10_reverse_rate_constant_per_second": {"r²SCAN+rVV10": ["at once", "at once", "at once", 13.1], "rev-vdW-DF2": ["at once", "at once", "at once", 13.2], "optB88-vdW": ["at once", 13.0, 13.0, 13.0], "HSE06-D3(BJ)": ["at once", "at once", 13.1, 13.1], "ωB97M-V": [12.4, 12.5, 12.6, 12.6], "spread": [null, null, null, 0.6]}, "desorption_of_its_by_product": {"log10_prefactor_per_second_at_250_C": 18.7, "arrhenius_activation_energy_eV_at_250_C": {"r²SCAN+rVV10": 0.96, "rev-vdW-DF2": 0.84, "optB88-vdW": 1.05, "HSE06-D3(BJ)": 0.95, "ωB97M-V": 0.96}, "log10_rate_constant_per_second": {"r²SCAN+rVV10": [7.3, 9.5, 10.9, 12.0], "rev-vdW-DF2": [8.7, 10.6, 11.9, 12.8], "optB88-vdW": [6.2, 8.6, 10.2, 11.3], "HSE06-D3(BJ)": [7.4, 9.6, 11.0, 12.1], "ωB97M-V": [7.2, 9.4, 10.9, 11.9], "spread": [2.5, 2.0, 1.7, 1.5]}}, "log10_chance_that_a_colliding_molecule_reacts_before_it_leaves": {"r²SCAN+rVV10": [-0.9, -0.5, -0.3, -0.2], "rev-vdW-DF2": [-0.5, -0.3, -0.2, -0.2], "optB88-vdW": [-2.4, -1.7, -1.2, -0.9], "HSE06-D3(BJ)": [-1.7, -1.1, -0.7, -0.5], "ωB97M-V": [-2.0, -1.3, -0.9, -0.7], "spread": [1.9, 1.4, 1.0, 0.7]}, "log10_rate_per_site_per_second": {"r²SCAN+rVV10": [3.6, 4.2, 4.4, 4.4], "rev-vdW-DF2": [4.3, 4.4, 4.5, 4.5], "optB88-vdW": [2.3, 3.1, 3.5, 3.8], "HSE06-D3(BJ)": [3.1, 3.6, 4.0, 4.1], "ωB97M-V": [2.6, 3.4, 3.8, 4.0], "spread": [2.0, 1.3, 1.0, 0.7]}}]}, "notes_on_the_results": {"doubts": ["The layer is crowded, in that its weakest molecule gains 0.4 eV less than a lone one in r²SCAN+rVV10. Any one molecule's loss can relieve that, so a fast loss may only thin the layer."]}, "run_times": ["r²SCAN+rVV10 relaxation, with the learned potential PET-MAD choosing the steps, 5 runs (149 to 163 atoms): 60 to 564 s each on 16 vCPUs (AMD EPYC, Intel Xeon).", "r²SCAN+rVV10 single point, with a search for lower electronic states, 8 runs (149 to 163 atoms): 251 to 803 s each on 16 vCPUs (AMD EPYC, Intel Xeon).", "r²SCAN+rVV10 relaxation of a molecule in the DFT code, with the learned potential PET-MAD choosing the steps, 2 runs (3 to 14 atoms): 14 to 55 s each on 8 vCPUs (AMD EPYC, Intel Xeon).", "r²SCAN+rVV10 single point of a molecule in the DFT code, with a search for lower electronic states, 2 runs (3 to 14 atoms): 15 to 115 s each on 8 vCPUs (AMD EPYC, Intel Xeon).", "search for the step's paths with the learned potential PET-MAD and D3(BJ) (163 atoms): 8,483 s on 32 vCPUs (AMD EPYC).", "r²SCAN+rVV10 search for saddles and their ends in the DFT code, with the learned potential PET-MAD choosing the steps (163 atoms): 1,154 s on 16 vCPUs (Intel Xeon).", "anneals by molecular dynamics, and relaxations with a learned potential, and not DFT (149 atoms): 46 s on one shared H100.", "rev-vdW-DF2 single point of a molecule in the DFT code, with a search for lower electronic states, 2 runs (3 to 14 atoms): 9 to 23 s each on 8 vCPUs (AMD EPYC).", "optB88-vdW single point of a molecule in the DFT code, with a search for lower electronic states, 2 runs (3 to 14 atoms): 16 to 30 s each on 8 vCPUs (AMD EPYC).", "HSE06-D3(BJ) single point of a molecule in the DFT code, with a search for lower electronic states, 2 runs (3 to 14 atoms): 10 to 39 s each on 8 vCPUs (AMD EPYC).", "ωB97M-V single point of a molecule in the DFT code, with a search for lower electronic states, 2 runs (3 to 14 atoms): 44 to 107 s each on 8 vCPUs (AMD EPYC).", "rev-vdW-DF2 single point, with a search for lower electronic states (160 atoms): 85 s on 16 vCPUs (AMD EPYC).", "optB88-vdW single point, with a search for lower electronic states (160 atoms): 110 s on 16 vCPUs (AMD EPYC).", "HSE06-D3(BJ) single point, with a search for lower electronic states (160 atoms): 1,014 s on 16 vCPUs (Intel Xeon).", "ωB97M-V single point, with a search for lower electronic states (160 atoms): 6,155 s on 16 vCPUs (Intel Xeon).", "rev-vdW-DF2 single points on 4 structures in the DFT code, with a search for lower electronic states (163 atoms): 911 s on 16 vCPUs (AMD EPYC).", "optB88-vdW single points on 4 structures in the DFT code, with a search for lower electronic states (163 atoms): 279 s on 16 vCPUs (AMD EPYC).", "HSE06-D3(BJ) single points on 4 structures in the DFT code, with a search for lower electronic states (163 atoms): 5,459 s on 16 vCPUs (Intel Xeon).", "ωB97M-V single points on 4 structures in the DFT code, with a search for lower electronic states (163 atoms): 13,498 s on 16 vCPUs (Intel Xeon).", "r²SCAN+rVV10 force constants by finite differences in the DFT code, 10 runs (149 to 163 atoms): 324 to 2,263 s each on 16 vCPUs (Intel Xeon).", "r²SCAN+rVV10 force constants by finite differences in the DFT code, 2 runs (3 to 14 atoms): 57 to 427 s each on 8 vCPUs (AMD EPYC, Intel Xeon)."]}